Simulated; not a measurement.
{"formula": "SrGa2P2", "space_group": "R-3m", "property": "phonon spectrum", "method": {"name": "harmonic phonons by finite displacements in r²SCAN", "program": "The DFT code for the forces and phonopy 4.13 for the interpolation, with our own scripts for the force constants and sums", "known_error": "In our tests of r²SCAN on insulators without moments, the highest optical frequency at Γ, without any longitudinal shift, was typically 1.3% from the measured one (91 crystals) and the entropy at 298 K 1.2% (62), with nine in ten within about 6 and 4%, but one soft polar mode was 30% too low."}, "notes": ["The force constants are from frozen waves at 8 distinct wavevectors, on a superlattice that is at least 15 Å across.", "The LO–TO splitting is from Born charges and ε∞ found by perturbation theory with r²SCAN.", "The optical frequencies at Γ are without the shift of the longitudinal modes.", "The sums over the modes are given whether or not the crystal survives to each temperature, and leave out anharmonicity and thermal expansion.", "An instability between the calculated wavevectors could be missed, as could a weak one to a uniform strain.", "The Debye temperature is that of a Debye spectrum with the same mean frequency, and can lie far from the usual one, which rests on the sound waves.", "The dispersion's lines are in the reciprocal axes of the conventional cell, and run from Γ up to the wave that doubles the primitive cell. A point with * is interpolated, which is least sure for the lowest branches, and can make a real mode imaginary. At ζ = 0 the longitudinal modes have their shift for that direction.", "Wavevectors q are in the reciprocal axes of the conventional cell."], "caution": "The crystal's structure or ground state is in some doubt; see the notes after the results.", "values": {"has_imaginary_modes": false, "highest_frequency_cm-1": 345, "optical_frequencies_at_gamma_cm-1": [88, 88, 111, 111, 166, 216, 257, 292, 292, 292, 292, 318], "highest_longitudinal_frequency_at_gamma_cm-1": 345, "frequencies_at_zone_boundary_cm-1": {"q = (0, 0, 3/2)": [55, 55, 68, 68, 100, 112, 112, 112, 243, 289, 289, 296, 296, 298, 319], "q = (0, 1/2, 1)": [76, 83, 112, 112, 120, 121, 179, 183, 239, 256, 270, 290, 292, 318, 340], "q = (1/2, 0, 1/2)": [96, 98, 100, 105, 120, 137, 139, 197, 238, 253, 274, 290, 292, 328, 336]}, "dispersion_cm-1": {"(ζ, 0, 0)": {"ζ = 0": [0, 0, 0, 88, 88, 111, 112, 166, 216, 257, 292, 292, 292, 318, 345], "ζ = 3/8*": [92, 93, 99, 102, 120, 123, 153, 182, 228, 255, 281, 289, 292, 325, 338], "ζ = 3/4": [63, 66, 90, 103, 116, 130, 147, 155, 215, 253, 290, 292, 294, 327, 329], "ζ = 9/8*": [56, 66, 76, 87, 94, 113, 118, 139, 228, 265, 290, 294, 303, 311, 328], "ζ = 3/2": [76, 83, 112, 112, 120, 121, 179, 183, 239, 256, 270, 290, 292, 318, 340]}, "(ζ, ζ, 0)": {"ζ = 0": [0, 0, 0, 88, 88, 111, 112, 166, 216, 257, 292, 292, 292, 318, 345], "ζ = 1/6*": [68, 97, 98, 111, 119, 122, 137, 162, 219, 249, 286, 294, 304, 316, 338], "ζ = 1/4": [86, 99, 113, 118, 129, 129, 167, 167, 229, 253, 268, 294, 310, 320, 333], "ζ = 1/3*": [97, 107, 118, 120, 131, 133, 166, 166, 243, 251, 252, 295, 316, 322, 332], "ζ = 1/2": [76, 83, 112, 112, 120, 121, 179, 183, 239, 256, 270, 290, 292, 318, 340]}, "(0, 0, ζ)": {"ζ = 0": [0, 0, 0, 88, 88, 111, 111, 179, 216, 292, 292, 292, 292, 302, 318], "ζ = 3/8*": [17, 17, 28, 86, 86, 111, 111, 170, 222, 291, 291, 293, 293, 301, 318], "ζ = 3/4*": [33, 33, 54, 81, 81, 112, 112, 152, 232, 290, 290, 294, 294, 300, 319], "ζ = 9/8*": [47, 47, 74, 74, 80, 112, 112, 130, 240, 289, 289, 295, 295, 298, 319], "ζ = 3/2": [55, 55, 68, 68, 100, 112, 112, 112, 243, 289, 289, 296, 296, 298, 319]}}, "density_of_states": {"bin_width_cm-1": 20, "percent_of_modes": [0, 0, 1, 4, 11, 15, 11, 5, 5, 2, 2, 5, 7, 4, 13, 6, 10, 1]}, "mean_frequency_cm-1": 196, "mean_frequency_by_element_cm-1": {"Sr": 121, "Ga": 161, "P": 269}, "debye_temperature_of_the_mean_frequency_K": 376, "widest_gap_cm-1": 18, "branch_groups": [{"branches": 8, "range_cm-1": [0, 197], "kinetic_energy_percent": {"Ga": 55, "Sr": 36}}, {"branches": 7, "range_cm-1": [215, 345], "kinetic_energy_percent": {"P": 75, "Ga": 23}}], "zero_point_energy_meV_per_atom": 36.5, "vibrational_free_energy_meV_per_atom": {"50 K": 36, "100 K": 33, "200 K": 16, "298 K": -10, "600 K": -135, "1000 K": -358}, "vibrational_entropy_J_per_K_mol_atoms": {"50 K": 2.7, "100 K": 9.5, "200 K": 21.8, "298 K": 30.5, "600 K": 47.1, "1000 K": 59.7}, "isochoric_heat_capacity_J_per_K_mol_atoms": {"50 K": 6.1, "100 K": 13.9, "200 K": 20.8, "298 K": 22.9, "600 K": 24.4, "1000 K": 24.7}, "isochoric_specific_heat_at_298_K_J_per_g_K": 0.396, "mean_on_site_force_constant_N_per_m": {"Sr": 86, "Ga": 130, "P": 141}, "rms_displacement_along_one_axis_at_298_K_Å": {"Sr": 0.09, "Ga": 0.087, "P": 0.081}, "rms_displacement_along_one_axis_at_0_K_Å": {"Sr": 0.042, "Ga": 0.043, "P": 0.049}, "rms_displacement_by_axis_at_298_K_Å": {"Sr": {"c": 0.099, "perpendicular to c": 0.085}, "Ga": {"c": 0.083, "perpendicular to c": 0.09}, "P": {"c": 0.086, "perpendicular to c": 0.078}}}, "structure": {"cell": {"a": 3.919, "c": 25.236}, "sites": [["Sr", "3a", 0, 0, 0], ["Ga", "6c", 0, 0, 0.4518], ["P", "6c", 0, 0, 0.2523]], "relaxed_in": "r²SCAN", "starting_structure": "a calculated one, made by putting other elements into a structure from the Materials Project or the Crystallography Open Database and relaxing it with the learned potential PET-OMat"}, "ground_state": {"method": "r²SCAN", "program": "dft", "energy_above_hull_meV_per_atom": 12, "magnetic_order": "none"}, "notes_on_the_results": {"notes": ["The zone's boundary is listed only where a wave doubles the cell. The softest mode there has 43% of its kinetic energy on Sr, 40% on Ga and 17% on P, and moves the atoms mostly perpendicular to c. Sr moves furthest.", "The remaining notes are on the crystal's structure and ground state.", "The crystal lies 12 meV per atom above another structure of this formula, one built by analogy with a form of SrGa₂As₂, in space group P2/m.", "In r²SCAN, a gap as narrow as this crystal's is often half the real one, or less."]}, "run_times": {"this_property": ["r²SCAN single point (5 atoms, 800 k-points): 12 s on 4 vCPUs (AMD EPYC).", "r²SCAN single point, 40 runs: from 10 s (5 atoms, 800 k-points) to 61 s (20 atoms, 200 k-points) on 16 vCPUs (AMD EPYC), summing to 21 min.", "r²SCAN DFPT permittivity and Born charges with their ground state (5 atoms, 432 k-points, further k-points of its own for the field's response): 22 s on 16 vCPUs (AMD EPYC).", "phonopy, phonon spectrum and thermal properties from given force constants (5 atoms): 3 s on 4 vCPUs (AMD EPYC).", "phonopy, phonon density of states from given force constants (5 atoms): 2 s on 4 vCPUs (AMD EPYC).", "phonopy, phonon dispersion from given force constants (5 atoms): 2 s on 4 vCPUs (AMD EPYC).", "Together these used 5.7 vCPU-hours."]}}